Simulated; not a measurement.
{"formula": "C12H8ClNO2S2", "space_group": "P-1", "property": "effective masses", "method": {"name": "r²SCAN+rVV10 without spin–orbit coupling or phonons, as the bare bands' conductivity masses, averaged over each edge's carriers at 300 K", "program": "The DFT code and BoltzTraP2 26.3.1"}, "notes": ["A carrier's mass is the harmonic mean over directions.", "The distance to the next band is the least at one k-point, among the states within 0.1 eV of the edge.", "Values are capped at 50 mₑ. A heavier mass is only rough, and the interpolation's noise can make it far too light.", "Coordinates of k are in the reciprocal axes of the conventional cell."], "caution": "The crystal's structure or ground state is in some doubt; see the notes after the results.", "values": {"electron_mass_mₑ": 8.4, "electron_masses_by_direction_mₑ": {"at 10° from [110]": 3.7, "at 17° from [1−10]": 14, "normal to the ab plane": "over 50"}, "electron_density_of_states_mass_mₑ": 9.4, "effective_density_of_conduction_states_at_300_K_per_cm3": 7.3e+20, "conduction_bottom_at": "near k = (−0.28, 0.3, 0.39)", "distance_to_the_next_conduction_band_eV": 0.02, "hole_mass_mₑ": 9.2, "hole_masses_by_direction_mₑ": {"along b": 3.4, "at 15° from [10−1]": 37, "at 16° from [101]": "over 50"}, "hole_density_of_states_mass_mₑ": 8.4, "effective_density_of_valence_states_at_300_K_per_cm3": 6.1e+20, "valence_top_at": "zone-boundary point k = (0, 0.5, 0.5)", "distance_to_the_next_valence_band_eV": 0.19}, "structure": {"cell": {"a": 6.868, "b": 7.743, "c": 11.32, "alpha": 81.56, "beta": 80.1, "gamma": 84.41}, "sites": [["C", "2i", 0.0136, 0.2128, 0.4052], ["C", "2i", 0.039, 0.2942, 0.6336], ["C", "2i", 0.1414, 0.6806, 0.4091], ["C", "2i", 0.1539, 0.721, 0.5237], ["C", "2i", 0.192, 0.1873, 0.4492], ["C", "2i", 0.2069, 0.2277, 0.5625], ["C", "2i", 0.229, 0.9055, 0.8813], ["C", "2i", 0.2394, 0.0597, 0.9264], ["C", "2i", 0.2411, 0.7461, 0.9564], ["C", "2i", 0.2605, 0.0529, 0.0473], ["C", "2i", 0.2674, 0.736, 0.078], ["C", "2i", 0.2746, 0.8947, 0.1212], ["H", "2i", 0.006, 0.1843, 0.3154], ["H", "2i", 0.0512, 0.3316, 0.7204], ["H", "2i", 0.2105, 0.9041, 0.7885], ["H", "2i", 0.231, 0.1846, 0.8697], ["H", "2i", 0.2687, 0.1727, 0.0845], ["H", "2i", 0.293, 0.6992, 0.5588], ["H", "2i", 0.2952, 0.8939, 0.2139], ["H", "2i", 0.3481, 0.2098, 0.5946], ["O", "2i", 0.2139, 0.5977, 0.7982], ["O", "2i", 0.2207, 0.4505, 0.9756], ["N", "2i", 0.2242, 0.5897, 0.906], ["S", "2i", 0.2888, 0.5324, 0.1723], ["S", "2i", 0.3664, 0.6002, 0.3251], ["Cl", "2i", 0.4026, 0.1096, 0.3578]], "relaxed_in": "r²SCAN+rVV10", "starting_structure": "a measured one from the Crystallography Open Database"}, "ground_state": {"method": "r²SCAN+rVV10", "program": "dft", "energy_above_hull_meV_per_atom": 387, "magnetic_order": "none"}, "notes_on_the_results": {"notes": ["Electrons, whose edge lies at a point near k = (−0.28, 0.3, 0.39): 3.67 mₑ at 10° from [110], 13.7 at 17° from [1−10] and 99 normal to the ab plane, with a harmonic mean of 8.44. Their density-of-states mass, with all bands and valleys, is 9.44 mₑ. At the edge's own wavevector, the next band lies 0.25 eV higher. Among the states within 0.1 eV of the edge, that vertical distance falls to about 0.02 eV.", "Holes, whose edge lies at the zone-boundary point k = (0, 0.5, 0.5): 3.43 mₑ along b, 37.1 at 15° from [10−1] and 120 at 16° from [101], with a harmonic mean of 9.18. Their density-of-states mass, with all bands and valleys, is 8.39 mₑ. At the edge's own wavevector, the next band lies 0.34 eV lower. Among the states within 0.1 eV of the edge, that vertical distance falls to about 0.19 eV.", "The remaining notes are on the crystal's structure and ground state.", "In our tests on crystals of molecules, so narrow a gap in r²SCAN+rVV10 was typically 25 to 40% narrower than HSE06's, which may itself be too narrow."], "on_the_method": {"known_error": "We have no test on crystals of molecules or on bands as narrow as its electrons' and holes', whose masses depend strongly on the functional, and whose real carriers often hop as small polarons."}}, "run_times": {"this_property": ["r²SCAN+rVV10 single point with band energies, 6 runs (52 atoms, 18 k-points): from 9 s (bands at 1 k-point) to 40 s (bands at 82 k-points) on 16 vCPUs, summing to 2.6 min.", "BoltzTraP2, band interpolation and Boltzmann transport (52 atoms, 4 bands, 392 irreducible k-points): 6 s on 4 vCPUs (Intel Xeon).", "Together these used 41 vCPU-minutes."]}}